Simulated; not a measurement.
{"formula": "Cs2PuCl4", "space_group": "I4/mmm", "property": "magnetic ordering temperature, exchange couplings and magnons", "method": {"name": "r²SCAN+U (U = 1 eV on Pu) fit to collinear orders' energies, with a classical Monte Carlo", "program": "The DFT code and UppASD 6.0.2", "known_error": "Our tests had too few crystals with such spins to give its error."}, "notes": ["These values belong to the calculated collinear order, which may well not be the real one, and another order would have others.", "The couplings are from the energies of collinear orders, with the relaxed crystal held. 12 runs were made, in cells of up to 28 atoms. The k-meshes have 24 to 36 points.", "The Curie–Weiss temperature is much rougher than an ordering temperature, and can have the wrong sign where couplings compete.", "With the same couplings, quantum spins S would have mean-field and Curie–Weiss temperatures (S + 1)/S times as large as these classical ones.", "With a U the couplings and magnons may still be too strong. Classical spins order too low, which can hide that in the temperature.", "The remaining notes are on the crystal's structure and ground state.", "In our tests, r²SCAN+U put plutonium's dihalides, Pu₂Cl₅ and Pu₂Br₅ 40 to 110 meV per atom below mixtures of the metal and the trihalide. That is doubtful, since a study of the phase diagram of Pu and PuCl₃ found no lower chloride (Los Alamos report LADC-5728).", "With spin–orbit coupling a gap in r²SCAN+U is usually too narrow, so it needn't be nearer the real one than the gap without.", "r²SCAN+U can choose the wrong magnetic order, or give one to a crystal that really has none."], "caution": "Some of these results are doubtful; see the notes after them.", "structure": {"cell": {"a": 5.625, "c": 17.332}, "sites": [["Cs", "4e", 0, 0, 0.3606], ["Pu", "2a", 0, 0, 0], ["Cl", "4c", 0, 0.5, 0], ["Cl", "4e", 0, 0, 0.1638]], "relaxed_in": "r²SCAN+U (U = 1 eV on Pu)", "starting_structure": "a calculated one from the Alexandria database"}, "values": {"curie_temperature_K": null}, "ground_state": {"method": "r²SCAN+U", "program": "dft", "energy_above_hull_meV_per_atom": 17, "magnetic_order": "ferromagnetic", "kind_of_order_is_decided_in_this_method": false}, "notes_on_the_results": {"notes": ["Because of the f moments of Pu, none of the figures below is given as a value.", "They are fitted to E = −Σ J e·e over pairs of unit vectors, so a positive J favours parallel spins. There are 3 couplings, out to 9.5 Å, which take in those of longer bonds. Of the couplings, 1 is too small to tell from none, and taken as none. The fit misses the energies by 0.34 meV per spin, where those energies span 29 meV per spin. So large a misfit could hide weak couplings that matter, so the results are rough. The spins are Pu 6.0 μB, by the orders' net moments. Spin–orbit coupling is left out, and the functional describes the f moments of Pu badly, so what follows may be far from the truth.", "The chief couplings in meV, each with the first atom's number of such neighbours: Pu–Pu +7.07 (4 at 5.62 Å), +0.24 (4 at 7.95 Å).", "All of one atom's couplings add up to: Pu +29.2 meV.", "In the model this order is stable against every small turn, so no spiral, canting or other order lies lower.", "In a classical Monte Carlo (UppASD) it orders at 48 K, against 113 K in mean field. In one direction its order has next to no stiffness, since its layers or chains are hardly coupled or since couplings cancel, and a lone layer or chain of such spins never quite orders. So the Monte Carlo's figure is only an estimate: the temperature at which the order spreads across the finite sample that was simulated, or across one of its layers. Whether and where the real crystal orders would depend on its anisotropy and on quantum fluctuations, which are left out. The Curie–Weiss temperature is +113 K for these classical spins.", "Magnons, by UppASD's linear spin-wave theory without anisotropy: their band is 19 meV wide, and some spins twist almost freely, at least in one direction, so no stiffness is given for the long waves.", "The remaining notes are on the crystal's structure and ground state.", "The lowest calculated mixture of competing phases rests on the fitted energy of Pu, with which that metal's compounds can be off by 1 eV for each of its atoms. Alloys and other metal-rich compounds of Pu are left out in r²SCAN+U, and one of them might lower the mixture.", "The ground state's moments on plutonium are the spins alone, without the orbital moments that spin–orbit coupling brings. The real moments on plutonium, and their order, may be quite different, or they may vanish.", "The magnetic order is undecided, since the lowest states are too close to rank with confidence."]}, "run_times": {"this_property": ["r²SCAN+U single point, 8 runs (spin-polarised): from 33 s (14 atoms, 36 k-points) to 3.2 min (28 atoms, 3×3×3 k-mesh) on 16 vCPUs (Intel Xeon), summing to 11 min.", "r²SCAN+U single point, 4 runs (14 atoms, spin-polarised): from 57 s to 1.7 min (both of those: 36 k-points) on 4 vCPUs (Intel Xeon), summing to 5.1 min.", "UppASD, classical Heisenberg Monte Carlo temperature scan with the model's ground state and spin waves (1 spin and 4 couplings per cell, supercells of some thousands of spins): 24 s on 16 vCPUs (AMD EPYC).", "Together these used 3.3 vCPU-hours."]}}